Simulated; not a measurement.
{"formula": "Sc3CuGa3Ge2", "space_group": "P-62m", "property": "electric field gradients and quadrupole couplings", "method": {"name": "r²SCAN", "program": "dft", "known_error": "In our tests on 74 crystals, 83 quadrupole couplings of various elements lay typically 10% from the measured ones, and within 25% four times in five, though small ones can be far off."}, "notes": ["The gradients are for atoms at rest. Vzz is the tensor's principal value of largest size. A coupling is the size of eQVzz/h, for the isotope's tabulated quadrupole moment Q (Stone, IAEA, INDC(NDS)-0833, 2021)."], "caution": "Some of these results are doubtful; see the notes after them.", "values": {"sites": {"Sc": {"Vzz_1e21_V_per_m2": 0.94, "asymmetry": 0.17, "isotope": "45Sc", "quadrupole_coupling_size_MHz": 4.99, "highest_NQR_line_MHz": 1.07}, "Cu": {"Vzz_1e21_V_per_m2": -2.29, "asymmetry": 0.0, "Vzz_axis": "along c", "isotope": "63Cu", "quadrupole_coupling_size_MHz": 12.2, "highest_NQR_line_MHz": 6.1}, "Ga": {"Vzz_1e21_V_per_m2": -4.3, "asymmetry": 0.41, "isotope": "69Ga", "quadrupole_coupling_size_MHz": 17.8, "highest_NQR_line_MHz": 9.13}, "Ge": {"Vzz_1e21_V_per_m2": -9.41, "asymmetry": 0.0, "isotope": "73Ge", "quadrupole_coupling_size_MHz": 44.6, "highest_NQR_line_MHz": 7.43}}}, "structure": {"cell": {"a": 6.735, "c": 3.929}, "sites": [["Sc", "3f", 0.4005, 0, 0], ["Cu", "1a", 0, 0, 0], ["Ga", "3g", 0.7611, 0, 0.5], ["Ge", "2d", "1/3", "2/3", 0.5]], "relaxed_in": "r²SCAN", "starting_structure": "a calculated one from the Alexandria database"}, "ground_state": {"method": "r²SCAN", "program": "dft", "energy_above_hull_meV_per_atom": 27, "magnetic_order": "none"}, "notes_on_the_results": {"notes": ["By Löwdin's projections, Cu's d orbitals hold 9.68 electrons, and dxy + dx²−y² − (dxz + dyz)/2 − dz² is 0.00, with z along the axis of Vzz. These counts move charge from anions to cations, so they compare only between sites with like neighbours, and to about 0.03 electron. A positive imbalance makes Vzz more positive, but uneven p orbitals, which aren't counted, often outweigh it.", "At Sc, Ga and Ge, a coarser mesh of k-points may change the gradient by up to a quarter, or by 0.04 × 10²¹ V/m² where it is small."]}, "run_times": {"this_property": ["r²SCAN single point with electric field gradients (9 atoms, 3,024 k-points): 19 s on 16 vCPUs (AMD EPYC).", "r²SCAN single point with electric field gradients (9 atoms, 1,600 k-points): 45 s on 4 vCPUs (AMD EPYC).", "r²SCAN single point (9 atoms, 832 k-points): 44 s on 4 vCPUs (AMD EPYC).", "Together these used 11 vCPU-minutes."]}}